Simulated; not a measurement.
{"material": "amorphous Ga₁₇Te₅₀S₃₃", "nominal_atomic_percent": {"Ga": 17.0, "S": 33.0, "Te": 50.0}, "how_its_cells_were_made": "A learned potential (a NEP) cooled 6 melts of about 100 atoms (starting temperature 1200 K) at 0.7 K/ps, under 0.3 GPa, and another, PET-MAD, annealed them. VASP, in r²SCAN+rVV10 without spin, then relaxed each glass's atoms and volume at 0 K. The melts were cooled under a load, which was chosen to bring six trial glasses near their measured densities. So fast a quench leaves more disorder than a real glass has, and the composition may really crystallise or unmix.", "caution": "Some of these results are doubtful; see the notes after them.", "cell": "Number 4 of 6. One cell's values scatter about the glass's.", "atoms_in_the_cell": {"Ga": 18, "S": 34, "Te": 52}, "structure": {"method": "A learned potential's quench, last relaxed in r²SCAN+rVV10 by our DFT code.", "cubic_cell_side_angstrom": 14.617, "positions_angstrom": {"Ga": [[4.02, 6.77, 1.95], [9.28, 1.06, 5.85], [4.33, 6.9, 13.1], [9.55, 4.93, 14.29], [7.28, 7.55, 0.89], [3.54, 3.48, 2.89], [8.54, 12.69, 6.44], [9.08, 2.52, 2.86], [2.04, 7.84, 10.6], [12.31, 7.13, 0.64], [2.14, 4.71, 11.74], [0.6, 5.34, 2.5], [9.74, 6.34, 3.07], [0.93, 7.09, 14.0], [9.87, 8.79, 13.43], [7.47, 6.94, 11.9], [10.33, 1.53, 14.59], [8.25, 4.52, 5.68]], "S": [[3.69, 4.75, 13.38], [7.55, 6.83, 2.96], [10.91, 6.67, 13.49], [8.78, 9.31, 0.76], [9.36, 10.92, 5.28], [10.08, 4.41, 1.81], [5.08, 8.11, 0.35], [2.42, 5.79, 9.78], [6.63, 5.85, 6.61], [7.46, 5.84, 13.97], [4.97, 4.78, 1.84], [7.58, 14.29, 5.1], [14.48, 5.69, 4.62], [0.18, 5.47, 12.64], [1.46, 3.31, 2.05], [4.55, 7.8, 3.92], [8.53, 1.07, 1.25], [5.39, 7.04, 11.14], [13.81, 8.51, 14.28], [2.08, 2.49, 10.95], [13.27, 5.11, 1.27], [8.39, 8.94, 11.78], [1.76, 7.1, 1.59], [12.37, 1.69, 0.93], [10.15, 5.65, 5.17], [11.28, 7.9, 2.45], [9.79, 3.1, 13.06], [10.69, 1.67, 4.22], [2.49, 8.31, 12.84], [11.33, 10.4, 12.75], [7.25, 3.35, 3.94], [10.12, 14.11, 7.37], [4.33, 13.29, 5.19], [8.67, 2.81, 7.19]], "Te": [[5.91, 2.82, 12.33], [14.32, 7.54, 7.82], [11.06, 2.39, 10.12], [3.35, 13.16, 10.23], [2.14, 0.94, 12.81], [14.08, 10.94, 1.17], [14.21, 14.39, 12.95], [5.96, 10.57, 3.17], [8.81, 12.21, 10.4], [13.51, 13.52, 2.36], [13.16, 12.32, 4.89], [12.24, 8.99, 6.7], [10.5, 14.11, 12.81], [1.54, 10.11, 4.92], [13.81, 9.45, 3.58], [12.72, 3.93, 4.57], [6.4, 3.46, 9.75], [4.08, 9.23, 9.48], [2.68, 7.66, 5.4], [4.79, 1.12, 2.41], [6.95, 11.68, 8.27], [2.1, 0.7, 8.03], [7.28, 11.31, 14.52], [4.75, 11.22, 11.71], [8.77, 5.03, 10.51], [7.45, 0.39, 12.22], [11.66, 3.39, 7.58], [7.39, 8.04, 5.96], [3.05, 12.31, 0.62], [0.07, 1.88, 4.38], [2.01, 13.72, 5.68], [11.17, 10.68, 8.77], [13.56, 0.24, 6.34], [2.62, 11.28, 8.26], [5.42, 1.75, 5.55], [13.77, 2.28, 10.56], [3.41, 3.58, 5.55], [10.04, 6.51, 8.62], [2.36, 0.02, 1.83], [14.32, 3.83, 8.3], [5.1, 10.95, 5.79], [8.49, 0.19, 9.48], [5.23, 13.41, 13.68], [14.55, 12.01, 11.45], [4.82, 0.59, 8.4], [7.58, 12.71, 2.33], [8.32, 8.76, 8.47], [11.37, 12.04, 14.48], [14.24, 8.73, 10.3], [10.43, 12.21, 3.57], [13.46, 3.39, 14.16], [13.06, 12.71, 9.23]]}}, "density": {"method": "The volume that VASP's r²SCAN+rVV10 gave after the learned potential's quench.", "known_error": "It was about 4% under the measured density in 32 chalcogenide glasses and films.", "g_per_cm3": 4.77}, "thermal_conductivity": {"method": "Calculated by the harmonic theory of Allen and Feldman, in r²SCAN+rVV10 without spin, by our plane-wave PAW DFT code. That relaxed the cell's atoms again at its volume, to 0.003 eV/Å, and found its force constants by perturbation theory, at 420 eV and Γ. They were interpolated to 4×4×4 wavevectors. The long-ranged forces of the Born charges are left out in this cell, where the filled and empty levels at that k-point, which may be a defect's, lie within 0.5 eV, and the levels there are smeared by 0.05 eV. A mode's diffusivity sums its couplings to the others by the heat flux, and we gave that sum's delta function a Gaussian's standard deviation of 0.38 meV, which is four spacings of the lower half of the modes. The modes have Bose–Einstein statistics, and the structure is frozen at every temperature. Anharmonicity, the long free paths of sound waves, any electrons' heat and a film's interfaces are left out.", "known_error": "It usually reads low, and it failed its check on changes. For about 35 chalcogenide glasses and films at room temperature, it gave a median of about 0.75 of the measured value, and 0.6 to 1.15 for eight in ten. Most bulk selenides read about 0.7, as did Ge₂Sb₂Te₅, the best-measured film, while one laboratory's films and two Te-rich glasses mostly read high. It followed the changes among bulk Ge–Ga–Se glasses, but among like tellurides it did worse than assuming none. Other temperatures are unchecked, and many such glasses soften or crystallise below 600 K.", "at_300_k_w_per_m_k": 0.146, "along_x_y_and_z_at_300_k_w_per_m_k": [0.162, 0.144, 0.131], "by_temperature_w_per_m_k": {"100 K": 0.13, "150 K": 0.139, "200 K": 0.143, "250 K": 0.145, "300 K": 0.146, "400 K": 0.147, "500 K": 0.148, "600 K": 0.148}}, "notes_on_the_results": {"caution": ["Some or all of this glass's cells have partly unmixed, into domains about as wide as a cell. So the values can depend on the cell's size, and needn't be a uniform glass's. "]}, "run_times": ["r²SCAN+rVV10 relaxation, perturbation theory and Allen–Feldman sums in our DFT code (104 atoms): 2,388 s on 16 vCPUs (AMD EPYC)."]}